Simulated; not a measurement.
{"series": "A film of polar (Pca2₁) ZrO₂, at the polar bulk's lattice, between N-ended WN(0001) electrodes", "what_changes": "the film's orientation", "about": "These values are gathered from the members' own records, and the series may have further members that aren't given here. A pair of members is compared in the methods that have both. The methods disagree on it if two put it in opposite orders, each by more than any stated margin, and it's otherwise too close to tell if one is within that margin. Signs are counted likewise. A percentage is null where the mean size is within the margin. Agreement between methods doesn't show that they're right.", "quantities": [{"quantity": "the electron barrier at the top electrode, with the polarisation pointing towards it, with HSE06's band edges, in eV", "methods_and_checks": ["Each is a shorted, periodic stack at 0 K, relaxed in r²SCAN+rVV10 in VASP from one domain, with interfaces that the learned potential PET-MAD proposed. The other methods are single points on that structure. The electrodes are strained onto the film, by amounts and in cells that can differ between members. An alloy is one ordered arrangement. A stack with an electrode of pure Fe, Co or Ni has collinear spin, and any other has no spin, even if it's magnetic. A barrier is the distance from the Fermi level to the film's band edge, extrapolated to its outermost cations along the straight line of the electrostatic potential at its middle's atoms, whose slope is the field. In a polar (001) fluorite that line is fitted with a tail from each face, which falls to 31% a plane, so its field is the one that the middle would have without the faces' distortions. The values with HSE06's edges are r²SCAN+rVV10's, moved by HSE06's shift of the edge in the film's bulk, so for one bulk their changes are r²SCAN+rVV10's own. These ideal interfaces miss our marks against measured ones, which are rough, oxidised and full of defects. Our 52 barriers with HSE06's edges are a mean of 0.6 eV (28%) off, counting three that we couldn't calculate as wholly wrong, and their changes between electrodes 0.47 eV (94%), with 71% of signs right. In GaN the Fermi level always came out too near the valence band, by up to 1.2 eV. In our own tests, HSE06 in the whole stack differed from its edges alone by a mean of 0.15 eV, and by up to 0.7 (25%). An electrode twice as thick moved two stacks' barriers by up to 0.07 eV (3%), and Quantum ESPRESSO matched VASP's PBEsol barriers to a mean of 0.01 eV (under 1%). Faces of nearly the same energy can have very different barriers, and the search can miss a lower one. Between HfO₂, Hf₀.₅Zr₀.₅O₂ and ZrO₂ on one electrode, beyond the usual shift between those films, 30% of the barriers differed by over 0.25 eV (14% of their mean), and the worst by 2.5 eV, which can reverse the change on switching. So such a difference may come from the face that was found, and not from the film or electrode."], "members": [{"member": "(001), 8 cation planes thick", "note": "Its cell has 27 Å², with an electrode strained by up to 7%. The film is reconstructed at the face that the polarisation points towards, which can move a barrier by several tenths of an eV. It has doubts on a distorted electrode.", "HSE06's edges on r²SCAN+rVV10's line-up": 3.67}, {"member": "(111), 6 cation planes thick", "note": "Its cell has 46 Å², with an electrode strained by up to 4%. The film is reconstructed at the face that the polarisation points towards, which can move a barrier by several tenths of an eV. It has doubts on a distorted electrode.", "HSE06's edges on r²SCAN+rVV10's line-up": 3.15}]}, {"quantity": "the electron barrier at the top electrode, with the polarisation pointing towards it, in eV", "methods_and_checks": ["Each is a shorted, periodic stack at 0 K, relaxed in r²SCAN+rVV10 in VASP from one domain, with interfaces that the learned potential PET-MAD proposed. The other methods are single points on that structure. The electrodes are strained onto the film, by amounts and in cells that can differ between members. An alloy is one ordered arrangement. A stack with an electrode of pure Fe, Co or Ni has collinear spin, and any other has no spin, even if it's magnetic. A barrier is the distance from the Fermi level to the film's band edge, extrapolated to its outermost cations along the straight line of the electrostatic potential at its middle's atoms, whose slope is the field. In a polar (001) fluorite that line is fitted with a tail from each face, which falls to 31% a plane, so its field is the one that the middle would have without the faces' distortions. These ideal interfaces miss our marks against measured ones, which are rough, oxidised and full of defects. Our 52 barriers with HSE06's edges are a mean of 0.6 eV (28%) off, counting three that we couldn't calculate as wholly wrong, and their changes between electrodes 0.47 eV (94%), with 71% of signs right. In GaN the Fermi level always came out too near the valence band, by up to 1.2 eV. In our own tests, HSE06 in the whole stack differed from its edges alone by a mean of 0.15 eV, and by up to 0.7 (25%). An electrode twice as thick moved two stacks' barriers by up to 0.07 eV (3%), and Quantum ESPRESSO matched VASP's PBEsol barriers to a mean of 0.01 eV (under 1%). Faces of nearly the same energy can have very different barriers, and the search can miss a lower one. Between HfO₂, Hf₀.₅Zr₀.₅O₂ and ZrO₂ on one electrode, beyond the usual shift between those films, 30% of the barriers differed by over 0.25 eV (14% of their mean), and the worst by 2.5 eV, which can reverse the change on switching. So such a difference may come from the face that was found, and not from the film or electrode."], "members": [{"member": "(001), 8 cation planes thick", "note": "Its cell has 27 Å², with an electrode strained by up to 7%. The film is reconstructed at the face that the polarisation points towards, which can move a barrier by several tenths of an eV. It has doubts on a distorted electrode.", "r²SCAN+rVV10": 3.26, "PBEsol": 2.89, "LDA": 2.86, "RPBE": 2.95, "TASK": 3.76}, {"member": "(111), 6 cation planes thick", "note": "Its cell has 46 Å², with an electrode strained by up to 4%. The film is reconstructed at the face that the polarisation points towards, which can move a barrier by several tenths of an eV. It has doubts on a distorted electrode.", "r²SCAN+rVV10": 2.74, "PBEsol": 2.34, "LDA": 2.32, "RPBE": 2.39, "TASK": 3.22}], "agreement": {"margin": 0.05, "all methods": {"on_each_member's_sign": {"agree": 2, "disagree": 0}, "on_each_pair's_order": {"agree": 1, "disagree": 0}}, "PBEsol against r²SCAN+rVV10": {"on_each_member's_sign": {"agree": 2, "disagree": 0}, "on_each_pair's_order": {"agree": 1, "disagree": 0}, "mean_difference": -0.385, "mean_absolute_difference_as_percent_of_the_mean_size": 12.8, "mean_absolute_difference_in_changes_between_members_as_percent_of_their_mean_size": 5.8}, "LDA against r²SCAN+rVV10": {"on_each_member's_sign": {"agree": 2, "disagree": 0}, "on_each_pair's_order": {"agree": 1, "disagree": 0}, "mean_difference": -0.41, "mean_absolute_difference_as_percent_of_the_mean_size": 13.7, "mean_absolute_difference_in_changes_between_members_as_percent_of_their_mean_size": 3.8}, "RPBE against r²SCAN+rVV10": {"on_each_member's_sign": {"agree": 2, "disagree": 0}, "on_each_pair's_order": {"agree": 1, "disagree": 0}, "mean_difference": -0.33, "mean_absolute_difference_as_percent_of_the_mean_size": 11.0, "mean_absolute_difference_in_changes_between_members_as_percent_of_their_mean_size": 7.7}, "TASK against r²SCAN+rVV10": {"on_each_member's_sign": {"agree": 2, "disagree": 0}, "on_each_pair's_order": {"agree": 1, "disagree": 0}, "mean_difference": 0.49, "mean_absolute_difference_as_percent_of_the_mean_size": 16.3, "mean_absolute_difference_in_changes_between_members_as_percent_of_their_mean_size": 3.8}}}, {"quantity": "the electron barrier at the top electrode, with the polarisation pointing away from it, with HSE06's band edges, in eV", "methods_and_checks": ["Each is a shorted, periodic stack at 0 K, relaxed in r²SCAN+rVV10 in VASP from one domain, with interfaces that the learned potential PET-MAD proposed. The other methods are single points on that structure. The electrodes are strained onto the film, by amounts and in cells that can differ between members. An alloy is one ordered arrangement. A stack with an electrode of pure Fe, Co or Ni has collinear spin, and any other has no spin, even if it's magnetic. A barrier is the distance from the Fermi level to the film's band edge, extrapolated to its outermost cations along the straight line of the electrostatic potential at its middle's atoms, whose slope is the field. In a polar (001) fluorite that line is fitted with a tail from each face, which falls to 31% a plane, so its field is the one that the middle would have without the faces' distortions. The values with HSE06's edges are r²SCAN+rVV10's, moved by HSE06's shift of the edge in the film's bulk, so for one bulk their changes are r²SCAN+rVV10's own. These ideal interfaces miss our marks against measured ones, which are rough, oxidised and full of defects. Our 52 barriers with HSE06's edges are a mean of 0.6 eV (28%) off, counting three that we couldn't calculate as wholly wrong, and their changes between electrodes 0.47 eV (94%), with 71% of signs right. In GaN the Fermi level always came out too near the valence band, by up to 1.2 eV. In our own tests, HSE06 in the whole stack differed from its edges alone by a mean of 0.15 eV, and by up to 0.7 (25%). An electrode twice as thick moved two stacks' barriers by up to 0.07 eV (3%), and Quantum ESPRESSO matched VASP's PBEsol barriers to a mean of 0.01 eV (under 1%). Faces of nearly the same energy can have very different barriers, and the search can miss a lower one. Between HfO₂, Hf₀.₅Zr₀.₅O₂ and ZrO₂ on one electrode, beyond the usual shift between those films, 30% of the barriers differed by over 0.25 eV (14% of their mean), and the worst by 2.5 eV, which can reverse the change on switching. So such a difference may come from the face that was found, and not from the film or electrode."], "members": [{"member": "(001), 8 cation planes thick", "note": "Its cell has 27 Å², with an electrode strained by up to 7%. The film is reconstructed at the face that the polarisation points towards, which can move a barrier by several tenths of an eV. It has doubts on a distorted electrode.", "HSE06's edges on r²SCAN+rVV10's line-up": 1.58}, {"member": "(111), 6 cation planes thick", "note": "Its cell has 46 Å², with an electrode strained by up to 4%. The film is reconstructed at the face that the polarisation points towards, which can move a barrier by several tenths of an eV. It has doubts on a distorted electrode.", "HSE06's edges on r²SCAN+rVV10's line-up": 4.06}]}, {"quantity": "the electron barrier at the top electrode, with the polarisation pointing away from it, in eV", "methods_and_checks": ["Each is a shorted, periodic stack at 0 K, relaxed in r²SCAN+rVV10 in VASP from one domain, with interfaces that the learned potential PET-MAD proposed. The other methods are single points on that structure. The electrodes are strained onto the film, by amounts and in cells that can differ between members. An alloy is one ordered arrangement. A stack with an electrode of pure Fe, Co or Ni has collinear spin, and any other has no spin, even if it's magnetic. A barrier is the distance from the Fermi level to the film's band edge, extrapolated to its outermost cations along the straight line of the electrostatic potential at its middle's atoms, whose slope is the field. In a polar (001) fluorite that line is fitted with a tail from each face, which falls to 31% a plane, so its field is the one that the middle would have without the faces' distortions. These ideal interfaces miss our marks against measured ones, which are rough, oxidised and full of defects. Our 52 barriers with HSE06's edges are a mean of 0.6 eV (28%) off, counting three that we couldn't calculate as wholly wrong, and their changes between electrodes 0.47 eV (94%), with 71% of signs right. In GaN the Fermi level always came out too near the valence band, by up to 1.2 eV. In our own tests, HSE06 in the whole stack differed from its edges alone by a mean of 0.15 eV, and by up to 0.7 (25%). An electrode twice as thick moved two stacks' barriers by up to 0.07 eV (3%), and Quantum ESPRESSO matched VASP's PBEsol barriers to a mean of 0.01 eV (under 1%). Faces of nearly the same energy can have very different barriers, and the search can miss a lower one. Between HfO₂, Hf₀.₅Zr₀.₅O₂ and ZrO₂ on one electrode, beyond the usual shift between those films, 30% of the barriers differed by over 0.25 eV (14% of their mean), and the worst by 2.5 eV, which can reverse the change on switching. So such a difference may come from the face that was found, and not from the film or electrode."], "members": [{"member": "(001), 8 cation planes thick", "note": "Its cell has 27 Å², with an electrode strained by up to 7%. The film is reconstructed at the face that the polarisation points towards, which can move a barrier by several tenths of an eV. It has doubts on a distorted electrode.", "r²SCAN+rVV10": 1.17, "PBEsol": 0.91, "LDA": 0.9, "RPBE": 0.94, "TASK": 1.5}, {"member": "(111), 6 cation planes thick", "note": "Its cell has 46 Å², with an electrode strained by up to 4%. The film is reconstructed at the face that the polarisation points towards, which can move a barrier by several tenths of an eV. It has doubts on a distorted electrode.", "r²SCAN+rVV10": 3.65, "PBEsol": 3.15, "LDA": 3.11, "RPBE": 3.23, "TASK": 4.27}], "agreement": {"margin": 0.05, "all methods": {"on_each_member's_sign": {"agree": 2, "disagree": 0}, "on_each_pair's_order": {"agree": 1, "disagree": 0}}, "PBEsol against r²SCAN+rVV10": {"on_each_member's_sign": {"agree": 2, "disagree": 0}, "on_each_pair's_order": {"agree": 1, "disagree": 0}, "mean_difference": -0.38, "mean_absolute_difference_as_percent_of_the_mean_size": 15.8, "mean_absolute_difference_in_changes_between_members_as_percent_of_their_mean_size": 9.7}, "LDA against r²SCAN+rVV10": {"on_each_member's_sign": {"agree": 2, "disagree": 0}, "on_each_pair's_order": {"agree": 1, "disagree": 0}, "mean_difference": -0.405, "mean_absolute_difference_as_percent_of_the_mean_size": 16.8, "mean_absolute_difference_in_changes_between_members_as_percent_of_their_mean_size": 10.9}, "RPBE against r²SCAN+rVV10": {"on_each_member's_sign": {"agree": 2, "disagree": 0}, "on_each_pair's_order": {"agree": 1, "disagree": 0}, "mean_difference": -0.325, "mean_absolute_difference_as_percent_of_the_mean_size": 13.5, "mean_absolute_difference_in_changes_between_members_as_percent_of_their_mean_size": 7.7}, "TASK against r²SCAN+rVV10": {"on_each_member's_sign": {"agree": 2, "disagree": 0}, "on_each_pair's_order": {"agree": 1, "disagree": 0}, "mean_difference": 0.475, "mean_absolute_difference_as_percent_of_the_mean_size": 19.7, "mean_absolute_difference_in_changes_between_members_as_percent_of_their_mean_size": 11.7}}}, {"quantity": "the upward polarisation in the film's middle, as a share of the bulk's at the same strain, after relaxing from the upward state", "methods_and_checks": ["Each is a shorted, periodic stack at 0 K, relaxed in r²SCAN+rVV10 in VASP from one domain, with interfaces that the learned potential PET-MAD proposed. The other methods are single points on that structure. The electrodes are strained onto the film, by amounts and in cells that can differ between members. An alloy is one ordered arrangement. A stack with an electrode of pure Fe, Co or Ni has collinear spin, and any other has no spin, even if it's magnetic. The barriers' changes on switching also miss our mark. Eight are a mean of 0.7 eV (130%) from measured ones, which is worse than guessing no change. SrRuO₃'s screening length on BaTiO₃ is 2.1 and 3.4 times two measured ones. An electrode twice as thick moved two stacks' changes by 0.05 eV (14 and 10%). Faces of nearly the same energy can have very different barriers, and the search can miss a lower one. Between HfO₂, Hf₀.₅Zr₀.₅O₂ and ZrO₂ on one electrode, beyond the usual shift between those films, 30% of the barriers differed by over 0.25 eV (14% of their mean), and the worst by 2.5 eV, which can reverse the change on switching. So such a difference may come from the face that was found, and not from the film or electrode."], "members": [{"member": "(001), 8 cation planes thick", "note": "Its cell has 27 Å², with an electrode strained by up to 7%. The film is reconstructed at the face that the polarisation points towards, which can move a barrier by several tenths of an eV. It has doubts on a distorted electrode.", "r²SCAN+rVV10": 1.41}, {"member": "(111), 6 cation planes thick", "note": "Its cell has 46 Å², with an electrode strained by up to 4%. The film is reconstructed at the face that the polarisation points towards, which can move a barrier by several tenths of an eV. It has doubts on a distorted electrode.", "r²SCAN+rVV10": 0.53}]}, {"quantity": "the top electrode's electron barrier with the polarisation pointing away from it, less that with it pointing towards it, in eV", "methods_and_checks": ["Each is a shorted, periodic stack at 0 K, relaxed in r²SCAN+rVV10 in VASP from one domain, with interfaces that the learned potential PET-MAD proposed. The other methods are single points on that structure. The electrodes are strained onto the film, by amounts and in cells that can differ between members. An alloy is one ordered arrangement. A stack with an electrode of pure Fe, Co or Ni has collinear spin, and any other has no spin, even if it's magnetic. A barrier is the distance from the Fermi level to the film's band edge, extrapolated to its outermost cations along the straight line of the electrostatic potential at its middle's atoms, whose slope is the field. In a polar (001) fluorite that line is fitted with a tail from each face, which falls to 31% a plane, so its field is the one that the middle would have without the faces' distortions. A cubic electrode on a perovskite starts from one registry in both polarities, and otherwise each polarity has its own lowest interfaces. A change in their bonding can outweigh the imperfect screening, and reverse the sign. The barriers' changes on switching also miss our mark. Eight are a mean of 0.7 eV (130%) from measured ones, which is worse than guessing no change. SrRuO₃'s screening length on BaTiO₃ is 2.1 and 3.4 times two measured ones. An electrode twice as thick moved two stacks' changes by 0.05 eV (14 and 10%). Faces of nearly the same energy can have very different barriers, and the search can miss a lower one. Between HfO₂, Hf₀.₅Zr₀.₅O₂ and ZrO₂ on one electrode, beyond the usual shift between those films, 30% of the barriers differed by over 0.25 eV (14% of their mean), and the worst by 2.5 eV, which can reverse the change on switching. So such a difference may come from the face that was found, and not from the film or electrode."], "members": [{"member": "(001), 8 cation planes thick", "note": "Its cell has 27 Å², with an electrode strained by up to 7%. The film is reconstructed at the face that the polarisation points towards, which can move a barrier by several tenths of an eV. It has doubts on a distorted electrode.", "r²SCAN+rVV10": -2.09, "PBEsol": -1.97, "LDA": -1.96, "RPBE": -2.01, "TASK": -2.26}, {"member": "(111), 6 cation planes thick", "note": "Its cell has 46 Å², with an electrode strained by up to 4%. The film is reconstructed at the face that the polarisation points towards, which can move a barrier by several tenths of an eV. It has doubts on a distorted electrode.", "r²SCAN+rVV10": 0.92, "PBEsol": 0.81, "LDA": 0.79, "RPBE": 0.84, "TASK": 1.05}], "agreement": {"margin": 0.05, "all methods": {"on_each_member's_sign": {"agree": 2, "disagree": 0}, "on_each_pair's_order": {"agree": 1, "disagree": 0}}, "PBEsol against r²SCAN+rVV10": {"on_each_member's_sign": {"agree": 2, "disagree": 0}, "on_each_pair's_order": {"agree": 1, "disagree": 0}, "mean_difference": 0.005, "mean_absolute_difference_as_percent_of_the_mean_size": 7.6, "mean_absolute_difference_in_changes_between_members_as_percent_of_their_mean_size": 7.6}, "LDA against r²SCAN+rVV10": {"on_each_member's_sign": {"agree": 2, "disagree": 0}, "on_each_pair's_order": {"agree": 1, "disagree": 0}, "mean_difference": 0.0, "mean_absolute_difference_as_percent_of_the_mean_size": 8.6, "mean_absolute_difference_in_changes_between_members_as_percent_of_their_mean_size": 8.6}, "RPBE against r²SCAN+rVV10": {"on_each_member's_sign": {"agree": 2, "disagree": 0}, "on_each_pair's_order": {"agree": 1, "disagree": 0}, "mean_difference": 0.0, "mean_absolute_difference_as_percent_of_the_mean_size": 5.3, "mean_absolute_difference_in_changes_between_members_as_percent_of_their_mean_size": 5.3}, "TASK against r²SCAN+rVV10": {"on_each_member's_sign": {"agree": 2, "disagree": 0}, "on_each_pair's_order": {"agree": 1, "disagree": 0}, "mean_difference": -0.02, "mean_absolute_difference_as_percent_of_the_mean_size": 10.0, "mean_absolute_difference_in_changes_between_members_as_percent_of_their_mean_size": 10.0}}}, {"quantity": "the top electrode's effective screening length, in Å", "methods_and_checks": ["Each is a shorted, periodic stack at 0 K, relaxed in r²SCAN+rVV10 in VASP from one domain, with interfaces that the learned potential PET-MAD proposed. The other methods are single points on that structure. The electrodes are strained onto the film, by amounts and in cells that can differ between members. An alloy is one ordered arrangement. A stack with an electrode of pure Fe, Co or Ni has collinear spin, and any other has no spin, even if it's magnetic. A barrier is the distance from the Fermi level to the film's band edge, extrapolated to its outermost cations along the straight line of the electrostatic potential at its middle's atoms, whose slope is the field. In a polar (001) fluorite that line is fitted with a tail from each face, which falls to 31% a plane, so its field is the one that the middle would have without the faces' distortions. The effective screening length is ε₀ times the barrier's change on switching, over the displacement field's. A cubic electrode on a perovskite starts from one registry in both polarities, and otherwise each polarity has its own lowest interfaces. A change in their bonding can outweigh the imperfect screening, and reverse the sign. The barriers' changes on switching also miss our mark. Eight are a mean of 0.7 eV (130%) from measured ones, which is worse than guessing no change. SrRuO₃'s screening length on BaTiO₃ is 2.1 and 3.4 times two measured ones. An electrode twice as thick moved two stacks' changes by 0.05 eV (14 and 10%). Faces of nearly the same energy can have very different barriers, and the search can miss a lower one. Between HfO₂, Hf₀.₅Zr₀.₅O₂ and ZrO₂ on one electrode, beyond the usual shift between those films, 30% of the barriers differed by over 0.25 eV (14% of their mean), and the worst by 2.5 eV, which can reverse the change on switching. So such a difference may come from the face that was found, and not from the film or electrode."], "members": [{"member": "(001), 8 cation planes thick", "note": "Its cell has 27 Å², with an electrode strained by up to 7%. The film is reconstructed at the face that the polarisation points towards, which can move a barrier by several tenths of an eV. It has doubts on a distorted electrode.", "r²SCAN+rVV10": -0.112}, {"member": "(111), 6 cation planes thick", "note": "Its cell has 46 Å², with an electrode strained by up to 4%. The film is reconstructed at the face that the polarisation points towards, which can move a barrier by several tenths of an eV. It has doubts on a distorted electrode.", "r²SCAN+rVV10": 0.293}]}, {"quantity": "the field along the polarisation, in MV/cm", "methods_and_checks": ["Each is a shorted, periodic stack at 0 K, relaxed in r²SCAN+rVV10 in VASP from one domain, with interfaces that the learned potential PET-MAD proposed. The other methods are single points on that structure. The electrodes are strained onto the film, by amounts and in cells that can differ between members. An alloy is one ordered arrangement. A stack with an electrode of pure Fe, Co or Ni has collinear spin, and any other has no spin, even if it's magnetic. A barrier is the distance from the Fermi level to the film's band edge, extrapolated to its outermost cations along the straight line of the electrostatic potential at its middle's atoms, whose slope is the field. In a polar (001) fluorite that line is fitted with a tail from each face, which falls to 31% a plane, so its field is the one that the middle would have without the faces' distortions. A cubic electrode on a perovskite starts from one registry in both polarities, and otherwise each polarity has its own lowest interfaces. A change in their bonding can outweigh the imperfect screening, and reverse the sign. The barriers' changes on switching also miss our mark. Eight are a mean of 0.7 eV (130%) from measured ones, which is worse than guessing no change. SrRuO₃'s screening length on BaTiO₃ is 2.1 and 3.4 times two measured ones. An electrode twice as thick moved two stacks' changes by 0.05 eV (14 and 10%). Faces of nearly the same energy can have very different barriers, and the search can miss a lower one. Between HfO₂, Hf₀.₅Zr₀.₅O₂ and ZrO₂ on one electrode, beyond the usual shift between those films, 30% of the barriers differed by over 0.25 eV (14% of their mean), and the worst by 2.5 eV, which can reverse the change on switching. So such a difference may come from the face that was found, and not from the film or electrode."], "members": [{"member": "(001), 8 cation planes thick", "note": "Its cell has 27 Å², with an electrode strained by up to 7%. The film is reconstructed at the face that the polarisation points towards, which can move a barrier by several tenths of an eV. It has doubts on a distorted electrode.", "r²SCAN+rVV10": 11.94, "PBEsol": 11.28, "LDA": 11.21, "RPBE": 11.49, "TASK": 12.9}, {"member": "(111), 6 cation planes thick", "note": "Its cell has 46 Å², with an electrode strained by up to 4%. The film is reconstructed at the face that the polarisation points towards, which can move a barrier by several tenths of an eV. It has doubts on a distorted electrode.", "r²SCAN+rVV10": -6.18, "PBEsol": -5.46, "LDA": -5.32, "RPBE": -5.68, "TASK": -7.06}], "agreement": {"margin": 0.3, "all methods": {"on_each_member's_sign": {"agree": 2, "disagree": 0}, "on_each_pair's_order": {"agree": 1, "disagree": 0}}, "PBEsol against r²SCAN+rVV10": {"on_each_member's_sign": {"agree": 2, "disagree": 0}, "on_each_pair's_order": {"agree": 1, "disagree": 0}, "mean_difference": 0.03, "mean_absolute_difference_as_percent_of_the_mean_size": 7.6, "mean_absolute_difference_in_changes_between_members_as_percent_of_their_mean_size": 7.6}, "LDA against r²SCAN+rVV10": {"on_each_member's_sign": {"agree": 2, "disagree": 0}, "on_each_pair's_order": {"agree": 1, "disagree": 0}, "mean_difference": 0.065, "mean_absolute_difference_as_percent_of_the_mean_size": 8.8, "mean_absolute_difference_in_changes_between_members_as_percent_of_their_mean_size": 8.8}, "RPBE against r²SCAN+rVV10": {"on_each_member's_sign": {"agree": 2, "disagree": 0}, "on_each_pair's_order": {"agree": 1, "disagree": 0}, "mean_difference": 0.025, "mean_absolute_difference_as_percent_of_the_mean_size": 5.2, "mean_absolute_difference_in_changes_between_members_as_percent_of_their_mean_size": 5.2}, "TASK against r²SCAN+rVV10": {"on_each_member's_sign": {"agree": 2, "disagree": 0}, "on_each_pair's_order": {"agree": 1, "disagree": 0}, "mean_difference": 0.04, "mean_absolute_difference_as_percent_of_the_mean_size": 10.2, "mean_absolute_difference_in_changes_between_members_as_percent_of_their_mean_size": 10.2}}}]}